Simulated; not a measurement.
{"material": "amorphous As₂₂Se₄₀Te₃₈", "family": "infrared chalcogenide glasses", "design": {"base": "Te", "second": "Se", "second_percent": 40, "third": "As", "third_percent": 22, "fourth": null, "fourth_percent": 0}, "nominal_atomic_percent": {"As": 22.0, "Se": 40.0, "Te": 38.0}, "method": "A learned potential (a NEP) cooled 6 melts of about 100 atoms (starting temperature 1200 K) at 0.7 K/ps, under 0.3 GPa, and another, PET-MAD, annealed them. r²SCAN+rVV10 then relaxed each glass's atoms and volume at 0 K. The melts were cooled under a load, which was chosen to bring six trial glasses near their measured densities. So fast a quench leaves more disorder than a real glass has, and the composition may really crystallise or unmix. VASP then calculated the cells in r²SCAN+rVV10 at one k-point, without spin. A cell counts as relaxed if no force is over 0.15 eV/Å. A learned potential proposes how the ions follow a strain or a field, and directions in which it slides are pinned. That can leave one cell's modulus a fifth too high. The moduli are Voigt's averages, an upper bound. Neighbours are counted within 0.4 Å of the sum of their covalent radii but not across four-membered rings, and their means are over the atoms. The mean bond length averages each kind of bond's median. The formation energy is from the elements' crystals and molecules, whose runs had their own cutoff and k-meshes, with no correction. The electrons' responses are plain r²SCAN's. The spectrum is of independent electrons on a finer mesh, with the empty bands raised by HSE06's shift. Tauc's line is fitted where α is 100,000 to 400,000 per cm. The index is at 1550 nm, from that spectrum alone. The index leaves out the defects' absorption, below the Tauc gap or under 0.25 eV in r²SCAN. A nearly gapless cell's index can be a fifth from the others'.", "check_against_measurements": {"summary": "Against measurements on chalcogenide films and glasses, this method's mean error, and its root-mean-square error in a change, were: density 3% low and 4% (32 cases, and 1 with no value); Young's modulus 14% low and 20% (32 cases); index 7% high and 11% (18 cases); dielectric constant κ 4% high and 24% (8 cases, and 2 with no value); Tauc gap 22% low and 29% (27 cases). Over amorphous materials of all sorts, they were 1% high and 2% for 50 bond lengths, and 1% high and 13% for 53 coordination numbers. Between like materials the Tauc gap did no better than predicting no change. There were too few cases to judge dielectric constant κ. No formation energy or thermal conductivity was compared.", "properties": {"density": {"bar": "met", "least_change_taken_as_resolved": "10%"}, "Young's modulus": {"bar": "missed, with an error in a change of 20%, against a bar of 13% and 44% for predicting no change", "least_change_taken_as_resolved": "22%"}, "refractive index": {"bar": "missed, with an error in a change of 11%, against a bar of 3.5% and 22% for predicting no change", "least_change_taken_as_resolved": "13%"}, "mean bond length": {"bar": "missed, with an error in a change of 2.7% among films, against a bar of 2% and 22% for predicting no change", "least_change_taken_as_resolved": "4%"}, "mean coordination number": {"bar": "missed, with an error in a change of 13% (15% among films), against a bar of 10% and 69% for predicting no change", "least_change_taken_as_resolved": "17%"}}, "failed": {"Tauc gap, between like materials": "an error in a change of 29%, against a bar of 9% and 24% for predicting no change"}}, "remarks": ["Tauc's line is fitted to the cells' mean r²SCAN spectrum of independent electrons, raised by that much, where α is 100,000 to 400,000 cm⁻¹."], "density_g_per_cm3": {"mean": 5.017, "standard_error": 0.03, "cells": 5}, "youngs_modulus_gpa": {"mean": 17.525, "standard_error": 0.796, "cells": 5}, "refractive_index": {"mean": 3.785, "standard_error": 0.095, "cells": 3}, "tauc_gap_ev": {"mean": 0.942, "standard_error": 0.04, "cells": 3}, "mean_coordination": {"mean": 2.292, "standard_error": 0.019, "cells": 5}, "mean_bond_length_angstrom": {"mean": 2.567, "standard_error": 0.004, "cells": 5}, "formation_energy_ev_per_atom": {"mean": 0.046, "standard_error": 0.001, "cells": 5}, "reuss_lower_bound_on_youngs_modulus_gpa": 15.883, "neighbours": {"As": {"As": {"number": 0.073, "median_distance_angstrom": 2.513}, "Se": {"number": 2.373, "median_distance_angstrom": 2.431}, "Te": {"number": 0.564, "median_distance_angstrom": 2.666}}, "Se": {"As": {"number": 1.305, "median_distance_angstrom": 2.431}, "Se": {"number": 0.11, "median_distance_angstrom": 2.355}, "Te": {"number": 0.575, "median_distance_angstrom": 2.588}}, "Te": {"As": {"number": 0.326, "median_distance_angstrom": 2.666}, "Se": {"number": 0.605, "median_distance_angstrom": 2.588}, "Te": {"number": 1.263, "median_distance_angstrom": 2.812}}}, "spectrum": {"note": "Near and below the gap it includes the defect states that so fast a quench leaves.", "photon_energy_ev": [0.4, 0.9, 1.4, 1.9, 2.4, 2.9, 3.4, 3.9], "epsilon_2": [0.0, 4.022, 4.345, 9.785, 13.329, 13.586, 13.048, 11.184]}, "notes_on_the_results": {"remarks": ["Cell 1 gave no response to a field. Its ε∞ was very uneven or far too large, as a level in the gap can make it, and is left out.", "Cell 2 gave no response to a field. Its gap in r²SCAN is under 0.25 eV, which is too narrow for a finite field.", "Cell 3 gave no relaxation. The relaxation stalled.", "HSE06's highest filled and lowest empty levels at Γ, which may be a defect's, lie 0.65, 0.47, 0.87 eV apart in the cells. It puts the six levels on each side of the gap 0.37 eV further apart, on average, than r²SCAN does.", "The cells' own indices are 3.712, 3.968, 3.670, and those cells' mean density is 5.029 g/cm³."]}, "run_times": ["melt and quench on a learned NEP in LAMMPS, and an anneal on PET-MAD-S 1.6, 6 runs (100 atoms): 1,203 to 1,360 s each on 4 vCPUs (AMD EPYC).", "r²SCAN+rVV10 relaxation in VASP, 6 runs (100 atoms): 1,554 to 4,604 s each on 16 vCPUs (AMD EPYC).", "r²SCAN response to a field in VASP, 2 runs (100 atoms): 4,089 to 4,124 s each on 16 vCPUs (AMD EPYC).", "r²SCAN+rVV10 force constants in VASP, 2 runs (100 atoms): 800 to 898 s each on 16 vCPUs (AMD EPYC).", "r²SCAN+rVV10 elastic constants in VASP, 5 runs (100 atoms): 1,216 to 1,756 s each on 16 vCPUs (AMD EPYC).", "HSE06 levels in VASP, 3 runs (100 atoms): 167 to 380 s each on 16 vCPUs (AMD EPYC, Intel Xeon).", "r²SCAN optical spectrum in VASP, 3 runs (100 atoms): 502 to 816 s each on 16 vCPUs (AMD EPYC, Intel Xeon).", "r²SCAN response to a field in VASP, with no result: 176 s on 16 vCPUs (AMD EPYC)."]}